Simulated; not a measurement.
{"film": "amorphous In–Ga–Zn oxide (In:Ga:Zn = 1:1:4)", "defect": "one added H", "method": "Plane-wave PAW DFT in VASP 6.6.1, with the potentials In_d, Ga_d_GW, Zn, O and H, at 450 eV, in a periodic amorphous cell of about 72 metal atoms, made self-consistent at the one k-point (¼, ¼, ¼). Each run begins with a rough one in PBEsol, which in a charged cell gives a BRMIX warning, as it starts from neutral atoms. Every run is a single point at a structure that r²SCAN relaxed in our DFT code, in a cell that a learned potential had quenched. A defect's structure is a minimum from a search about one site. It needn't be the lowest there, nor its charge the stable one. The cell has one defect for about 100 O, and a uniform background cancels any charge. Its O are matched to the perfect film's by the least movement, which also names any vacant site, and a distance from the defect is from the nearest of that site and its H. r²SCAN and LAK are meta-GGAs, and HSE06 is a screened hybrid. A shift is a core electron's binding energy, as XPS sees it, less its element's mean in the perfect cell. An initial-state shift has no hole, and is that of the depth of r²SCAN's 1s level, for the metals too. A shift with the hole comes from the cost in total energy of taking an electron from one atom's O 1s, In 3d, Ga 2p or Zn 2p shell and out of the cell, while the valence electrons relax, without spin, and the atoms and the other core electrons are held. That cost less the 1s level's depth is set against its mean over eight O, or two atoms of that metal, drawn at random from the perfect cell, and the difference is added to the initial-state shift. A defect's cell is aligned with the perfect one on the levels of the half of the atoms that lie furthest from the defect. The atoms described are any hydroxyl's O, the nearest metal to any H on metal and, where electrons are trapped, the nearby metal or pair of metals whose spheres gain most s electrons in r²SCAN. Beside an H, those must also match the metals that hold the electrons in our DFT code. If that leaves no O or no metal, the most changed one is added, which is that within 4 Å whose 1s level the defect moves most, up or down. In, Ga and Zn count as bonded to O within 2.65, 2.35 and 2.5 Å, and to H within 2.45, 2.2 and 2.25, and H to O within 1.3.", "film's_making": "The film is modelled by 6 cubic, periodic and stoichiometric cells of 156 atoms, with no surface and no hydrogen of their own. A learned potential cooled each from a melt, at 10 K/ps from 1,900 to 700 K, at no pressure. 2 more of this film's cells were dropped for beginning to crystallise. r²SCAN relaxed the cells to zero pressure, though a cube keeps a shear stress of about 1 GPa, and aged them: it put a vacancy (neutral, and +2) or a proton at each O, or a hydride beside each metal atom, relaxed, undid that and relaxed again, and kept any form that was over 0.04 eV lower with no O–O or metal–metal bond. A wider search can still find lower ones. A sputtered or ALD film isn't made so, and its structure may differ.", "known_errors": "An initial-state shift can have the wrong sign beside a defect: in our first 450 or so defects, r²SCAN's hole added 0.4 to 1.0 eV at a hydroxyl, and took 0.3 to 1.0 eV from a metal with trapped electrons, 0.2 ± 0.1 from a hydride's metal and 0.1 ± 0.2 from an O beside a vacancy. Beside a charged defect that was alone, with no free carriers, the shifts would be roughly 0.2 eV higher for each positive charge and lower for each negative one, which can be 100% of them, and that isn't added. The few drawn atoms leave the zero of the shifts with a hole unsure by about 0.04 eV, or 8% of a shift of 0.5 eV. In five defects' cells, a cutoff of 600 eV or four k-points moved r²SCAN's shifts by at most 0.01 eV, or 2% of their mean size. Between gases, such shifts were within about 5% of those of PySCF with all electrons, though each metal had only two or three gases. No larger cell was tried, and no second code has repeated a film.", "lab_check": "Against hydroxyls' measured O 1s shifts in eight crystalline hydroxides and oxyhydroxides, r²SCAN's were 14% (0.16 eV) off on average, mostly too small, which passes our bar of 25%. LAK's and HSE06's were 12% off. In amorphous InGaZnO₄, ZnGa₂O₄ and ZnAl₂O₄, seven separations of O 1s from a metal's line, less the same in that metal's own oxide, were 92% (0.23 eV) off in r²SCAN, which misses that bar, though the sources themselves scatter by 0.1 to 0.3 eV. The shifts of metal–metal bonds in GaSe and InSe had the right sign and were 33% too small, but are too few for a test. No shift at a vacancy or a hydride was checked.", "series": "XPS shifts: added H atoms in amorphous In–Ga–Zn oxide (In:Ga:Zn = 1:1:4)", "cell": {"name": "cell 3, site 128", "atoms_with_no_defect": "In12 Ga12 Zn48 O84", "side_Å": 12.46, "film's_density_g/cm³": 5.7}, "charge": "+1", "hydrogen_is": "a hydroxyl", "atoms_within_4_Å_of_the_defect_or_described_below,_by_their_numbers_in_this_cell,_xyz_in_Å": "H 156: 0.00 0.00 0.00; O 101: 0.50 0.73 0.43; O 102: -1.43 -0.58 -0.74; Zn 28: -1.57 1.32 -1.03; Ga 23: -1.96 -1.22 0.92; Zn 34: 0.41 0.70 2.41; In 9: 2.38 0.85 -0.42; Zn 62: 1.76 -1.90 -1.27; O 126: -1.21 -0.60 2.57; O 107: 0.95 -2.39 1.49; O 118: 2.01 -0.27 -2.19; O 144: -0.15 1.96 -2.37; Zn 44: -1.18 -1.74 -2.34; O 128: 0.20 -2.85 -1.50; O 155: -2.50 2.23 0.64; O 83: 0.10 2.59 2.61; O 78: 3.46 0.20 1.32; O 110: -1.95 -3.08 0.72; Zn 37: 0.60 3.48 -1.36; O 150: 2.46 2.83 -0.77; In 11: 0.90 0.69 -3.70; O 135: -3.68 -0.65 1.05; O 99: 1.57 -0.31 3.55; In 0: 0.11 -3.96 0.39", "about_this_form": ["The film doesn't go back once this defect is undone, so its changes include a lasting rearrangement."], "atoms": [{"line": "O 1s of atom 101", "is": "a hydroxyl's O", "neighbours_(and_how_many_O_each_metal_has)": "Zn at 1.98 Å (4 O), In at 2.06 Å (5 O); H at 0.985 Å", "from_the_defect_Å": 0.99, "in_the_perfect_film": "Zn at 1.96 Å (4 O), In at 2.06 Å (5 O), Zn at 2.07 Å (5 O), Zn at 2.24 Å (5 O)", "moved_from_there_Å": 0.39, "initial-state_shift_in_r²SCAN_eV": 0.49, "of_which_the_change_from_the_perfect_film_eV": 0.7, "shift_with_the_hole_eV": {"r²SCAN": 1.03, "LAK": 1.15, "HSE06": 1.05}}, {"line": "Zn 2p of atom 62", "is": "the most changed metal within 4 Å", "neighbours": "O at 1.84, 1.88 and 1.90 Å; nearest metal Zn at 2.79 Å", "from_the_defect_Å": 2.88, "in_the_perfect_film": "O at 1.91, 2.07, 2.10, 2.13 and 2.19 Å; nearest metal In at 2.67 Å", "moved_from_there_Å": 1.07, "initial-state_shift_in_r²SCAN_eV": 0.93, "of_which_the_change_from_the_perfect_film_eV": 0.94, "shift_with_the_hole_eV": {"r²SCAN": 0.84, "LAK": 0.83, "HSE06": 0.86}}], "other_atoms_within_4_Å": {"columns": "the atom (and its neighbours), its distance from the defect in Å, its initial-state shift in r²SCAN, and the change in that from the perfect film, in eV", "rows": ["O 102 (GaZn2) 1.71 0.06 0.53", "Zn 28 (4 O, was 5 O) 2.30 0.28 0.34", "Ga 23 (4 O) 2.48 0.17 0.14", "Zn 34 (4 O) 2.55 -0.18 0.19", "In 9 (5 O) 2.56 0.16 0.08", "O 126 (InGaZn2) 2.90 0.46 0.08", "O 107 (In2Zn, was In2Zn2) 2.97 -0.16 -0.20", "O 118 (In2Zn2) 2.98 0.27 0.49", "O 144 (InZn3) 3.08 0.15 0.10", "Zn 44 (4 O) 3.14 -0.27 0.25", "O 128 (InZn3) 3.23 0.00 0.39", "O 155 (InZn3) 3.41 0.27 0.11", "O 83 (InGaZn) 3.68 -0.31 0.04", "O 78 (InGa2Zn) 3.71 0.35 0.08", "O 110 (In2GaZn) 3.72 0.34 0.12", "Zn 37 (5 O, was 4 O) 3.78 0.38 -0.01", "O 150 (InZn3) 3.83 0.30 -0.04", "In 11 (5 O) 3.86 0.36 0.09", "O 135 (GaZn3) 3.88 -0.18 0.25", "O 99 (GaZn2) 3.89 -0.16 0.08", "In 0 (6 O) 3.98 -0.14 0.05"]}, "initial-state_shifts_in_r²SCAN_of_the_cell's_83_O_other_than_a_hydroxyl's": {"mean_change_from_the_perfect_film_of_the_13_within_4_Å_eV": 0.16, "greatest_eV": {"here": 0.9, "at_the_same_sites_in_the_perfect_film": 0.78}, "number_over_+0.8_eV": {"here": 1, "at_the_same_sites_in_the_perfect_film": 0}}, "rough_addition_to_the_shifts_beside_the_defect_if_it_were_alone,_with_no_background_or_free_carriers,_as_a_point_charge_in_the_film's_calculated_static_permittivity_eV": 0.22, "mean_seconds_for_one_hole_on_16_vCPUs,_with_the_last_two_starting_from_r²SCAN's_orbitals": {"the start in PBEsol": 282, "r²SCAN": 468, "LAK": 354, "HSE06": 2106}, "run_times": ["r²SCAN ground state, with core levels and field gradients, in VASP, 2 runs (156 to 157 atoms): 383 to 456 s each on 16 vCPUs (AMD EPYC).", "single points with a core hole in r²SCAN, then LAK, then HSE06, in VASP, 2 runs (157 atoms): 2,924 to 3,498 s each on 16 vCPUs (AMD EPYC, Intel Xeon).", "LAK ground state, with core levels and field gradients, in VASP (157 atoms): 847 s on 16 vCPUs (AMD EPYC).", "HSE06 ground state, with core levels and field gradients, in VASP (157 atoms): 2,719 s on 16 vCPUs (AMD EPYC)."]}